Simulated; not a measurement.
{"formula": "CoIn2", "space_group": "P4/mmm", "property": "relaxed structure and formation energy", "method": {"name": "r²SCAN", "program": "dft", "known_error": "On magnetic metals in our tests, it missed measured formation enthalpies by 0.08 eV per atom and volumes by 2% on average. Its competing phases and elements may have used any of our builds. Put on one zero, their energies agreed within 0.13 meV per atom in nine of ten, but about one magnetic run in fifty ended in another state."}, "notes": ["A learned potential took the relaxation's first steps, and DFT finished it. No distortion of lower symmetry was looked for, except any that an order of spins or orbitals brings, so the crystal may be unstable against one.", "The hull is built from a list of measured and predicted phases of these elements, in the same method. Most of those were relaxed by a learned potential and then loosely by DFT, which in a few left the potential's cell as it was.", "In our tests the cohesive energies of 22 transition metals missed by 0.4 eV per atom on average, and a compound carries its elements' errors in proportion.", "The states at the Fermi level are averaged over about 0.1 eV.", "r²SCAN puts the magnetic metals Cr, Fe and Co too low in energy beside many of their compounds, so one that has been made can seem unstable, most of all where that element is among its competing phases. In our tests, the formation energies of CoSb, Co₂P, Zr₂Co, HfCo₂, FeGe, FeSi and Cr₃Si lay about 0.1 to 0.2 eV per atom above measured ones, but those of Pt's alloys with Cr or Fe (CrPt₃, FePt, FePt₃ and Fe₃Pt) lay about as far below.", "r²SCAN can give a metal moments that are too large, or that the real one lacks, and can choose the wrong order."], "caution": "Some of these results are doubtful; see the notes after them.", "values": {"formation_energy_eV_per_atom": 0.043, "energy_above_hull_meV_per_atom": 53, "cohesive_energy_eV_per_atom": 3.13, "band_gap_eV": 0.0, "states_at_fermi_level_per_eV_per_atom": 0.83, "unenhanced_sommerfeld_coefficient_mJ_per_K2_per_mol_of_atoms": 1.95, "density_g_per_cm3": 8.18, "volume_Å3_per_atom": 19.53, "magnetic_order": "ferrimagnetic", "kind_of_order_is_decided_in_this_method": false, "net_moment_μB_per_formula_unit": 0.13, "dimensions_of_bonding": 3, "is_polar": false, "nearest_neighbours_Å": {"Co–In": 2.67}, "neighbours": {"Co": "8 In at 2.67 Å and 2 Co at 2.93 Å", "In": "4 Co at 2.67 Å and 6 In (2 at 2.93 and 4 at 3.16 Å)"}, "lowest_mixture_of_other_formulas": [{"formula": "CoIn3", "space_group": "P4_2/mnm", "share_of_atoms": 0.889, "formation_energy_eV_per_atom": -0.011, "structure_is_from": "the Materials Project"}, {"formula": "Co", "share_of_atoms": 0.111}], "energy_above_that_mixture_meV_per_atom": 53}, "measured": ["Measured on CoIn2 (CuMg2 type, Fddd): density 8.68 g/cm³.", "Measured on In2Co (Fddd): volume 18.46 Å³/atom (diffraction)."], "structure": {"cell": {"a": 4.469, "c": 2.933}, "sites": [["Co", "1a", 0, 0, 0], ["In", "2e", 0, 0.5, 0.5]], "relaxed_in": "r²SCAN", "before_relaxation": {"source": "a calculated one from the Alexandria database", "space_group": "I4/mcm", "cell": {"a": 6.337, "c": 5.729}, "sites": [["Co", "4a", 0, 0, 0.25], ["In", "8h", 0.203, 0.703, 0]]}}, "notes_on_the_results": {"notes": ["Another order lies about as low in the rougher runs, and the net moment is small, so the kind of order isn't decided.", "The crystal's relaxation moved far from the starting structure.", "The crystal's relaxation began in space group I4/mcm with 6 atoms in the primitive cell, and ended within 0.03 Å of the higher symmetry of space group P4/mmm.", "The formation energy is relative to ferromagnetic fcc Co (lower in r²SCAN than its usual form) and tetragonal In.", "Another structure of this formula, a measured one (COD 2106591) in space group Fddd, lies 1 meV per atom above the crystal, which counts as a tie, and its volume is about 5% smaller."]}, "run_times": {"relaxation_and_ground_state": ["The learned potential PET-OMat, first guess at the structure, which DFT may not use (6 atoms): 7 s on 4 vCPUs (AMD EPYC).", "r²SCAN single point, 8 runs: from 8 s (6 atoms, 256 k-points, light settings) to 37 s (6 atoms, 256 k-points, spin-polarised, light settings) on 4 vCPUs (Intel Xeon), summing to 2.8 min.", "r²SCAN single point, 4 runs (spin-polarised): from 11 s (24 atoms, 64 k-points, light settings) to 40 s (24 atoms, 192 k-points) on 16 vCPUs, summing to 88 s.", "r²SCAN relaxation, 8 runs (spin-polarised): from 7 s (6 atoms, 7×7×7 k-mesh, 5 steps) to 36 s (24 atoms, 100 k-points, 6 steps) on 16 vCPUs, summing to 2.4 min.", "r²SCAN relaxation (6 atoms, 7×7×7 k-mesh, 6 steps): 20 s on 4 vCPUs (Intel Xeon).", "r²SCAN single point (6 atoms, 72 k-points, spin-polarised): 32 s on 4 vCPUs (Intel Xeon).", "r²SCAN single point with band energies (6 atoms, 768 k-points, bands at 163 k-points, spin-polarised): 13 s on 16 vCPUs (AMD EPYC).", "Together these used 80 vCPU-minutes."]}}